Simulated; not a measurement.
{"formula": "Bi2O(SO4)2", "space_group": "P-1", "property": "pair of antisites", "of": {"defect": "O and S on each other's sites", "charge": 0}, "method": {"name": "r²SCAN supercell, relaxed in a fixed cell", "program": "dft", "known_error": "It wasn't checked against measurement; in our tests larger cells changed it by up to 0.52 eV, and may change it by more where the two atoms aren't neighbours or leave their sites."}, "notes": ["Only the neutral defect was calculated, though in a crystal with a gap a charged one may cost less.", "An element's sites are numbered in the order in which the structure lists them.", "The values leave out spin–orbit coupling.", "The remaining notes are on the crystal's structure and ground state.", "With spin–orbit coupling a gap in r²SCAN is usually too narrow, so it needn't be nearer the real one than the gap without."], "caution": "The crystal's structure or ground state is in some doubt; see the notes after the results.", "structure": {"cell": {"a": 6.752, "b": 11.268, "c": 14.283, "alpha": 79.68, "beta": 88.19, "gamma": 89.53}, "sites": [["Bi", "2i", 0.1561, 0.0062, 0.3629], ["Bi", "2i", 0.1679, 0.4571, 0.8447], ["Bi", "2i", 0.2242, 0.1359, 0.8696], ["Bi", "2i", 0.2493, 0.3676, 0.6217], ["Bi", "2i", 0.321, 0.2688, 0.0888], ["Bi", "2i", 0.3195, 0.7034, 0.6257], ["S", "2i", 0.1844, 0.8133, 0.8141], ["S", "2i", 0.2005, 0.314, 0.3298], ["S", "2i", 0.2562, 0.6675, 0.401], ["S", "2i", 0.263, 0.9462, 0.1152], ["S", "2i", 0.3176, 0.5728, 0.0793], ["S", "2i", 0.3354, 0.0822, 0.5839], ["O", "2i", 0.0215, 0.7765, 0.8841], ["O", "2i", 0.0411, 0.2915, 0.404], ["O", "2i", 0.0951, 0.5971, 0.3708], ["O", "2i", 0.1068, 0.8897, 0.0689], ["O", "2i", 0.1071, 0.8706, 0.7199], ["O", "2i", 0.1293, 0.3758, 0.2386], ["O", "2i", 0.1633, 0.6255, 0.1334], ["O", "2i", 0.1832, 0.7876, 0.4147], ["O", "2i", 0.1959, 0.0097, 0.5352], ["O", "2i", 0.1947, 0.3043, 0.7694], ["O", "2i", 0.1811, 0.9776, 0.206], ["O", "2i", 0.2153, 0.1269, 0.6594], ["O", "2i", 0.2266, 0.4677, 0.042], ["O", "2i", 0.2326, 0.2783, 0.9486], ["O", "2i", 0.2533, 0.5237, 0.6871], ["O", "2i", 0.2906, 0.1943, 0.3148], ["O", "2i", 0.2959, 0.703, 0.7941], ["O", "2i", 0.3245, 0.06, 0.0509], ["O", "2i", 0.3233, 0.8918, 0.8497], ["O", "2i", 0.327, 0.6018, 0.4952], ["O", "2i", 0.3646, 0.3808, 0.3634], ["O", "2i", 0.3842, 0.6607, 0.9955], ["O", "2i", 0.4159, 0.1832, 0.5157], ["O", "2i", 0.4225, 0.6781, 0.3308], ["O", "2i", 0.4301, 0.8624, 0.135], ["O", "2i", 0.4826, 0.5243, 0.1399], ["O", "2i", 0.4943, 1.0007, 0.6275]], "relaxed_in": "r²SCAN", "starting_structure": "a measured one from the Crystallography Open Database"}, "values": {"energy_to_exchange_two_nearby_atoms_eV": null}, "ground_state": {"method": "r²SCAN", "program": "dft", "energy_above_hull_meV_per_atom": 0, "magnetic_order": "none"}, "notes_on_the_results": {"notes": ["Its energy isn't settled. Of the 106 atoms over 5.0 Å away, it moves 2 by more than the 0.5 Å that is allowed. The largest such move is O's 0.80 Å, so the supercell may be too small for it, or the crystal unstable. In a supercell of 156 atoms that repeats every 13.1 Å, the calculation gave 5.91 eV for the exchange of O21–S2 (1.48 Å). A lone swap's energy in this crystal may be very different, so nothing here counts as a value. A learned potential (PET-OMat) gave DFT its first guess. O7–S4 (3.64 Å) doesn't count, since on relaxing one of the two atoms goes back to its own site.", "The remaining notes are on the crystal's structure and ground state.", "The ground state's band edges weren't searched for again with spin–orbit coupling, so its gap with that may be too wide.", "Without spin–orbit coupling, a wide gap in r²SCAN of an oxide of Bi is typically within about 10% of the measured edge of absorption."]}, "run_times": {"this_property": ["Choice of a supercell, 2 runs: 1 to 2 s each on 16 vCPUs (AMD EPYC).", "The learned potential PET-OMat, relaxations of a supercell with an antisite pair, 2 runs (156 atoms): 8.2 min (8 defect positions) and 57 min (235 defect positions) on 16 vCPUs (AMD EPYC).", "r²SCAN relaxation in a fixed cell, 18 runs (156 atoms, 4 k-points): from 96 s (9 steps) to 10 min (spin-polarised, 24 steps) on 16 vCPUs (AMD EPYC), summing to 87 min.", "r²SCAN single point, 29 runs: from 20 s (78 atoms, 16 k-points) to 2.7 min (156 atoms, 8 k-points, spin-polarised) on 16 vCPUs (AMD EPYC), summing to 44 min.", "Together these used 52 vCPU-hours.", "Its runs, timed or not, include those on the perfect crystal."]}}